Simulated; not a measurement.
{"title": "Selective deposition: binding and first reactions of MoO₂Cl₂ [dichlorodioxomolybdenum] on bare C54-TiSi₂(001)", "notation": "A star marks what is bound to the surface.", "series": [{"series": "Selective deposition: MoO₂Cl₂ [dichlorodioxomolybdenum] on each surface", "what_changes": "the surface"}, {"series": "Selective deposition: each precursor on bare C54-TiSi₂(001)", "what_changes": "the precursor"}], "method": {"slab": "The slab was cut from the bulk crystal, with 4 atomic layers. The lowest 2 are held at the bulk's places. For this record DFT relaxed all but the 48 held atoms of the slab's 96 (Ti₃₂Si₆₄), in a periodic cell of 12.55 by 12.62 Å at 98° (1.57 nm²) that is 25 Å high.", "dft": "Plane-wave PAW DFT, with a cutoff of 540 eV (around which the plane waves fade out), a 3×3 mesh of k-points centred on Γ, Gaussian smearing of 0.2 eV and a dipole correction. Each gas is one molecule in a box, at the same cutoff. Structures were converged on r²SCAN+rVV10's own forces, to 0.03 eV/Å unless a doubt says otherwise, by our optimiser, in which a learned potential only chooses the next point. Each energy is then a single point with a search for lower electronic states, magnetic ones included. The values in optB88-vdW, rev-vdW-DF2 and RPBE are such single points on r²SCAN+rVV10's structures, and not those methods' own minima or saddles. RPBE has no dispersion term, so can put a state that dispersion binds, as it does a large adsorbed molecule, far too high.", "search_for_poses": "Poses of the whole molecule were proposed by the learned potential PET-MAD-S 1.6.0 and another learned potential, from 208 starts and by brief heating. DFT relaxed 7 of the lowest. The bound state is the lowest that stayed whole, of those and of the reactions' own starts, and a lower one may exist.", "search_for_reactions": "The sorts of reaction were chosen by rule, from the molecule's groups and the face's sites. Each was searched with the potential PET-MAD (PET-MAD-S 1.6, learned from r²SCAN without spin), with D3(BJ) added, from many docked starts at a few sites of each kind and from the lowest poses, by climbing from half-made bonds and by driving them. DFT followed the likeliest paths of the likeliest sorts, going by their tops and by how firmly their products are held. A product is its own path's, and a lower one may lie at another site. A saddle has a negative curvature in DFT, and was followed down on both sides. No barrier was searched for between the gas, the bound state and a path's own start. A lower path, or another reaction altogether, may exist.", "warnings": "The optimiser's points go through the program's interface for dynamics, which can warn of a trajectory's energy whenever the search jumps to an unrelated structure. A real change of electronic state at a given structure shows against its single point, and is then listed as a doubt.", "states": "All of these are r²SCAN+rVV10's, unless a key names another method. An atom's number is its place in the cell, and a bonded neighbour is any atom within about 1.3 times the sum of the covalent radii, which at a saddle can be a mere contact. Energies count from the surface before the step, with any arriving gas far away. An imaginary wavenumber is from DFT's curvature along a direction that the optimiser's model gave, so its size is a lower limit. Atoms' moments are Hirshfeld's. Where a molecule has no bound empty level, its LUMO is a state of its box. A d band's centre is taken from 10 eV below the Fermi level to 5 eV above. The dipole is the whole cell's, and is positive where its positive end is on top. Lists of vibrations hold the other atoms still, and so can give a smaller imaginary one. Positions are those of the molecule and the atoms that hold it, with the vacuum along +z."}, "known_errors": ["This method's transition states missed our check against measurements: r²SCAN+rVV10 put 18 of 19, mostly of small molecules on silicon and metals, lower against the gas than experiments do, and was off by 0.38 eV on average (76% of their mean size, or 3.7 decades in a rate at 250 °C), and rev-vdW-DF2 by 0.30 eV (59%). A second check judged r²SCAN+rVV10's mean errors by pass marks that we fixed beforehand. Its measurements are mostly of small molecules, and its desorptions mostly of weakly bound ones, near 200 K. The 55 free-energy barriers to desorption from metals were 22% off, mostly too high, which passes, but is no better than guessing one value for all (rev-vdW-DF2 was 30% off, mostly too low, and misses). Without Au and Ag r²SCAN+rVV10's error is 32%, which would miss. The 31 on bare oxides and graphite were 18% off, which passes (rev-vdW-DF2 was 29% off, and misses). The 20 prefactors of desorption were 1.5 decades off, mostly too high, which only just passes, but is no better than guessing one value for all. The 16 free-energy barriers to a first reaction on metals were 26% off, mostly too low, which misses (rev-vdW-DF2 was 26% off, mostly too low, and misses). The 14 free-energy barriers to a layer's decomposition on metals were 51% off, mostly too high, which misses, and is no better than guessing one value for all (rev-vdW-DF2 was 50% off, and misses). The worst was four times too high, in a perfect layer that left its fragments no free site, and 3 more layers gave no value. The 10 chances that a precursor reacts at a collision were 4.2 decades off, too high in 8, which misses, and is no better than guessing one value for all (rev-vdW-DF2 was 4.0 decades off, too high in 8, and misses). About half of those references are our estimates from the dose that saturates a face, whereas the calculation is for its best site. The 12 chances that H₂ or CH₄ reacts at a collision with a metal were 1.6 decades off, too high in 12, which passes (rev-vdW-DF2 was 1.0 decades off, too high in 10, and passes). The 43 full layers' densities were 27% off, which misses. On metals the outcome was right for 42 of 43 molecules that react on heating, and 18 of 27 that leave whole, which misses. Another 5 of its slowest cases hadn't ended. No rate was checked for a precursor of Mo, Ru or Hf, on a native oxide, or for any precursor on a layer.", "In r²SCAN+rVV10, 39 bound states moved by 0.02 eV on average (1% of the binding), and by 0.2 eV at most. The tops of 34 fastest reactions moved by 0.11 eV (11% of the barrier): four were lower by 0.1 to 0.5 eV, and three were higher, the worst by 0.8 and 1.2 eV. Once a slower reaction's top fell by 0.5 eV, which made it the fastest. Both searches share their potentials and their rules for sites, so they can miss the same path.", "Outside the rates, energies are electronic ones, extrapolated to no smearing, with no zero-point, thermal or entropy terms and no spin–orbit coupling. They hold for this slab and coverage, and the slab's size wasn't varied for this case.", "The face is one ideal slab, without steps, defects or impurities other than any that its description names, and it carries one such molecule in each cell.", "These are calculated steps on ideal slabs, and no forecast of whether or where a film grows, even where the methods agree. A rule that we built on such steps called 22 of 50 published cases of selective deposition rightly (44%), where always saying “no selectivity” gets 25.", "The TiSi₂(001) slab isn't in its lowest form. The values here count from the slab as it was prepared, unless they say otherwise. We didn't test whether a state has taken a lower form."], "binding": {"value": {"quantity": "adsorption energy, which is negative where it binds. With its sign turned it's the barrier to desorption, if none lies in the way of adsorption", "eV": {"r²SCAN+rVV10": -5.51, "optB88-vdW": -5.22, "rev-vdW-DF2": -5.18, "RPBE": -3.48}, "agreement": "The slab's 3 methods with dispersion agree on the sign, and span 0.33 eV, or 6% of r²SCAN+rVV10's value. RPBE, without dispersion, has the same sign as r²SCAN+rVV10."}, "relaxed_poses_above_the_lowest_in_r²SCAN+rVV10_eV": "0.00 (it reacted), 0.05, 0.05, 0.11, 0.20 (it reacted), 0.23 (it reacted), 0.39. These are the relaxations' own energies, before any search for a lower magnetic state.", "held_by": "2 bonds between its O and the face's Ti, 2 bonds between its Mo and the face's Si and 2 bonds between its Cl and the face's Ti", "shortest_distances_Å": {"its O to the face's Ti": 1.84, "its Mo to the face's Si": 2.46, "its Cl to the face's Ti": 2.68}, "its_most_stretched_bond": "Mo–O, by 16%", "states": {"the surface alone": {"bonded_neighbours_Å": {"Ti73": "8 Si at 2.51 to 2.86", "Ti80": "8 Si at 2.51 to 2.86"}, "bader_charges_e": {"Ti73": 1.23, "Ti80": 1.23}, "work_function_eV": 3.84, "d_band_centres_from_the_fermi_level_eV": {"Ti73": 0.67, "Ti80": 0.67}, "dipole_e_Å": 0.05}, "the free molecule": {"bonded_neighbours_Å": {"Mo97": "O99 1.68, O98 1.68, Cl101 2.25, Cl100 2.25", "O98": "Mo97 1.68", "O99": "Mo97 1.68"}, "bader_charges_e": {"Mo97": 2.46, "O98": -0.75, "O99": -0.75}, "homo_lumo_gap_eV": {"r²SCAN+rVV10": 4.18}}, "the bound molecule": {"bonded_neighbours_Å": {"Ti73": "O99 1.84, 8 Si at 2.58 to 2.89", "Ti80": "O98 1.84, 8 Si at 2.58 to 2.89", "Mo97": "O98 1.94, O99 1.94, Si86 2.46, Si90 2.46, Cl100 2.55, Cl101 2.55", "O98": "Ti80 1.84, Mo97 1.94", "O99": "Ti73 1.84, Mo97 1.94"}, "bader_charges_e": {"Ti73": 1.52, "Ti80": 1.52, "Mo97": 1.21, "O98": -1.07, "O99": -1.07, "sum over the atoms from the gas": -2.19}, "work_function_eV": 4.41, "dipole_e_Å": -0.47}}, "vibrations": {"method": "r²SCAN+rVV10, harmonic, with imaginary wavenumbers written as negative", "moving_atoms": "Cl2MoO2Si2", "zero_point_energy_less_the_reactants_eV": 0.02, "wavenumbers_per_cm": [621, 618, 446, 429, 394, 389, 322, 307, 250, 233, 217, 216, 205, 188, 184, 163, 151, 129, 108, 107, 87]}, "positions_Å": "Ti73 12.99 2.29 12.69; Ti74 16.50 -0.74 12.52; Ti78 8.60 0.74 12.52; Ti80 12.11 -2.29 12.69; Si86 11.18 0.08 12.26; Si90 13.92 -0.08 12.25; Mo97 12.55 0.00 14.29; O98 12.18 -1.89 14.49; O99 12.91 1.89 14.49; Cl100 10.11 0.61 14.73; Cl101 14.99 -0.61 14.73"}, "reactions": [{"sort": "scission of its Mo–O bond", "equation": "MoO₂Cl₂ → MoOCl* + O* + Cl*, in which further bonds part too", "reacting_bonds": {"where_the_path's_search_began": "over one Si atom", "bonds_to_break": ["Mo97–O99"], "pairs_that_the_search_drew_together": ["Mo97–Si82", "O99–Si82"]}, "outcome": "One saddle was found on the path. The product has a lower form, which a learned potential found and DFT relaxed, and the way to it wasn't calculated. The reaction energy is that form's.", "doubts": ["Some of these results are doubtful; see the notes after them."], "values": [{"quantity": "barrier, from the bound molecule to the highest saddle", "eV": {"r²SCAN+rVV10": 0.18, "optB88-vdW": 0.27, "rev-vdW-DF2": 0.3, "RPBE": 0.31}, "agreement": "The slab's 3 methods with dispersion span 0.12 eV, or 67% of r²SCAN+rVV10's value."}, {"quantity": "energy of the highest saddle, from the reactants apart", "eV": {"r²SCAN+rVV10": -5.33, "optB88-vdW": -4.95, "rev-vdW-DF2": -4.89, "RPBE": -3.18}, "agreement": "The slab's 3 methods with dispersion agree on the sign, and span 0.44 eV, or 8% of r²SCAN+rVV10's value. RPBE, without dispersion, has the same sign as r²SCAN+rVV10."}, {"quantity": "reaction energy with all the products on the surface, from the reactants apart", "eV": {"r²SCAN+rVV10": -6.13, "optB88-vdW": -5.75, "rev-vdW-DF2": -5.68, "RPBE": -4.02}, "agreement": "The slab's 3 methods with dispersion agree on the sign, and span 0.45 eV, or 7% of r²SCAN+rVV10's value. RPBE, without dispersion, has the same sign as r²SCAN+rVV10."}], "notes": ["Where two minima follow each other on the path, the saddle between them wasn't located. They can differ in conformation or in bonding.", "In the potential, 6 of the 15 paths that were found reached the product with no saddle."], "states": [{"state": "the path's start", "is": "a minimum", "energy_eV": -5.45, "lengths_Å": {"Mo97–O99": 1.95, "Mo97–Si82": 2.42, "O99–Si82": 1.71}, "bonded_neighbours_Å": {"Si82": "O99 1.71, Mo97 2.42, Si96 2.55, Si60 2.65, Si94 2.87, Ti50 2.56, Ti78 2.67, Ti76 2.77, Ti74 2.93", "Mo97": "O98 1.86, O99 1.95, Si92 2.39, Si82 2.42, Cl100 2.50, Cl101 2.75", "O99": "Si82 1.71, Mo97 1.95"}, "bader_charges_e": {"Si82": 0.49, "Mo97": 1.12, "O99": -1.35, "sum over the atoms from the gas": -2.6}, "work_function_eV": 4.36, "dipole_e_Å": -0.43, "other_bonds_since_the_reactants": "Ti74–Cl100, Ti76–O98, Ti79–Cl101 and Si92–Mo97 formed, and Mo97–Cl101 parted"}, {"state": "intermediate 1", "is": "a minimum", "energy_eV": -5.39, "lengths_Å": {"Mo97–O99": 2.15, "Mo97–Si82": 2.35, "O99–Si82": 1.74}, "other_bonds_since_the_reactants": "Ti74–Cl100, Ti76–O98, Ti78–O99, Ti79–Cl101 and Si92–Mo97 formed"}, {"state": "the saddle", "is": "a saddle", "energy_eV": -5.33, "lengths_Å": {"Mo97–O99": 2.81, "Mo97–Si82": 2.47, "O99–Si82": 1.71}, "imaginary_wavenumber_per_cm": 102, "bonded_neighbours_Å": {"Si82": "O99 1.71, Mo97 2.47, Ti50 2.53, Ti78 2.63, Ti76 2.72, Ti74 2.79, Si60 2.57, Si92 2.84, Si96 2.89", "Mo97": "O98 1.89, Si92 2.39, Si82 2.47, Cl100 2.48, Cl101 2.49", "O99": "Si82 1.71, Ti78 1.92"}, "bader_charges_e": {"Si82": 0.41, "Mo97": 0.93, "O99": -1.43, "sum over the atoms from the gas": -2.84}, "moments_muB": {"cell": 0.72, "Si82": 0.0, "Mo97": 0.68, "O99": 0.0}, "work_function_eV": 4.32, "dipole_e_Å": -0.38, "other_bonds_since_the_reactants": "Ti74–Cl100, Ti76–O98, Ti78–O99, Ti79–Cl101 and Si92–Mo97 formed"}, {"state": "the path's end", "is": "a minimum", "energy_eV": -5.92, "lengths_Å": {"Mo97–O99": 3.28, "Mo97–Si82": 2.38, "O99–Si82": 1.72}, "bonded_neighbours_Å": {"Si82": "O99 1.72, Mo97 2.38, Ti78 2.67, Ti50 2.72, Ti76 2.79, Ti74 2.85, Si96 2.78, Si60 2.85, Si94 2.91", "Mo97": "O98 1.85, Si92 2.31, Si82 2.38, Cl100 2.43", "O99": "Si82 1.72, Ti78 1.82"}, "bader_charges_e": {"Si82": 0.54, "Mo97": 0.58, "O99": -1.4, "sum over the atoms from the gas": -3.19}, "work_function_eV": 4.47, "dipole_e_Å": -0.51, "other_bonds_since_the_reactants": "Ti74–Cl100, Ti76–O98, Ti78–O99, Ti79–Cl101 and Si92–Mo97 formed, and Si83–Si95 and Mo97–Cl101 parted"}, {"state": "the settled product", "bonded_neighbours_Å": {"Si82": "O99 1.94, Mo97 2.37, Ti50 2.60, Ti78 2.67, Ti74 2.78, Ti76 2.88, Si96 2.62, Si60 2.77", "Mo97": "O98 1.85, Si92 2.32, Si82 2.37, Cl100 2.43", "O99": "Si94 1.76, Si82 1.94, Ti78 2.00"}, "bader_charges_e": {"Si82": 0.22, "Mo97": 0.6, "O99": -1.58}, "work_function_eV": 4.35, "dipole_e_Å": -0.42}], "vibrations_at_its_top": {"method": "r²SCAN+rVV10, harmonic, with imaginary wavenumbers written as negative", "moving_atoms": "Cl2MoO2Si2Ti", "zero_point_energy_less_the_reactants_eV": 0.02, "wavenumbers_per_cm": [689, 631, 450, 430, 402, 387, 305, 297, 279, 244, 239, 224, 204, 195, 190, 188, 182, 175, 147, 128, 111, 92, 77, -97]}, "positions_Å": {"the saddle": "Ti74 2.25 11.68 12.50; Ti76 5.88 8.65 12.66; Ti78 6.72 13.21 12.50; Ti79 1.42 7.04 12.52; Si82 5.01 11.22 12.44; Si92 3.00 9.21 12.28; Mo97 4.02 9.95 14.31; O98 5.52 8.82 14.46; O99 5.73 12.09 13.72; Cl100 2.35 11.68 14.93; Cl101 2.47 8.06 14.79", "the settled product": "Ti74 2.26 11.62 12.49; Ti76 5.79 8.64 12.58; Ti78 6.86 13.35 12.43; Ti79 1.29 6.96 12.56; Si82 5.03 11.41 12.63; Si92 2.98 9.08 12.39; Si94 4.16 13.92 12.48; Mo97 4.05 9.98 14.25; O98 5.45 8.77 14.43; O99 5.24 13.09 13.59; Cl100 2.32 11.52 14.96; Cl101 1.23 6.93 14.84"}, "notes_on_the_results": {"doubts": ["By the path's start, Ti79–Cl101 and Si92–Mo97 formed, and Mo97–Cl101 parted too. The energies include that.", "By the path's end, Si83–Si95 parted too. The energies include that.", "Another proposed path, which might be lower, came to nothing in DFT. It reacted in another way first."]}}, {"sort": "scission of its Mo–Cl bond", "equation": "MoO₂Cl₂ → MoO₂Cl* + Cl*", "reacting_bonds": {"where_the_path's_search_began": "with the molecule's Mo brought to a Si atom bonded to two Si and four Ti, and its Cl to a Ti atom bonded to eight Si and two Ti", "bonds_to_break": ["Mo97–Cl101"], "pairs_that_the_search_drew_together": ["Mo97–Si81", "Cl101–Ti77"]}, "outcome": "No barrier was found along this path. DFT followed it downhill to the reacted state. It starts 0.39 eV below the reactants apart, with the gas's nearest atom 3.7 Å from one of the surface's.", "doubts": ["Some of these results are doubtful; see the notes after them."], "values": [{"quantity": "reaction energy with all the products on the surface, from the reactants apart", "eV": {"r²SCAN+rVV10": -5.48, "optB88-vdW": -5.2, "rev-vdW-DF2": -5.14, "RPBE": -3.69}, "agreement": "The slab's 3 methods with dispersion agree on the sign, and span 0.34 eV, or 6% of r²SCAN+rVV10's value. RPBE, without dispersion, has the same sign as r²SCAN+rVV10."}], "states": [{"state": "the path's end", "is": "a minimum", "energy_eV": -5.48, "lengths_Å": {"Mo97–Cl101": 4.41, "Mo97–Si81": 2.35, "Cl101–Ti77": 2.25}, "bonded_neighbours_Å": {"Ti77": "Cl101 2.25, 8 Si at 2.65 to 2.83", "Si81": "Mo97 2.35, Si58 2.53, Si94 2.58, Si93 2.91, Ti49 2.55, Ti77 2.71, Ti74 2.72, Ti73 2.85", "Mo97": "O98 1.92, O99 1.93, Cl100 2.32, Si81 2.35, Si90 2.50", "Cl101": "Ti77 2.25"}, "bader_charges_e": {"Ti77": 1.41, "Si81": -0.38, "Mo97": 1.28, "Cl101": -0.61, "sum over the atoms from the gas": -2.02}, "work_function_eV": 5.04, "dipole_e_Å": -1.01, "other_bonds_since_the_reactants": "Ti73–O98, Ti74–O99, Si87–Si92 and Si90–Mo97 formed, and Si83–Si95 and Si84–Si96 parted"}], "notes_on_the_results": {"doubts": ["By the path's end, Si83–Si95 and Si84–Si96 parted too. The energies include that."]}}], "rates": {"about": "Rates are by transition-state theory, from each named method's energies on r²SCAN+rVV10's structures, with a value for each temperature. The spread is the range of the methods' logarithms. rev-vdW-DF2 and optB88-vdW are close kin, so their agreement shows little. Gases are ideal, with their translation, rigid rotation, symmetry number and spin. Calculated vibrations are r²SCAN+rVV10's harmonic ones, of the whole molecule and of the surface's light atoms that it engages. A small imaginary one counts as real, and any under 50 cm⁻¹ is raised to that. Estimated vibrations come from a rule of ours, which turns a gas's rigid motions into soft vibrations and is fitted to calculated ones, so their prefactors are only typical ones. On 919 calculated states, most of them outside that fit, it misses the free energy's thermal part by 12% on average (about 13-fold in a rate at 280 °C), and by far more with bulky ligands, so it's shifted to match a like calculated state where there is one. Every site is taken to cover 0.2 nm², to match the calculated one, to ignore its neighbours and to trap each molecule that strikes it while it's empty. Desorption follows from that by detailed balance. “At once” marks a constant over kT/h, about 10¹³ s⁻¹, where this theory fails and no spread is given. A reaction's rate is how fast an unreacted site is converted for good, if that were its only reaction. A product can fall back until its by-product leaves, or until a further step uses it up, which is assumed to take a second. Only the time that a site spends unreacted is counted, so a rate can exceed that step's. The rate includes the wait for a molecule, so it can't exceed the collisions, and methods that all reach that limit may still differ on the barrier. Tunnelling, other conformers and a weakly bound molecule's free gliding are left out, so the spread isn't the whole error. These are single steps on an ideal face, and not rates of growth.", "celsius": [150, 250, 350, 450], "gas_pressure_Pa": 10, "log10_collisions_with_a_site_per_second": [4.3, 4.2, 4.2, 4.1], "the_whole_molecule": {"vibrations": "calculated", "entropy_of_adsorption_J_per_mol_K_at_250_C_and_1_bar": -211, "desorption": {"log10_prefactor_per_second_at_250_C": 19.0, "arrhenius_activation_energy_eV_at_250_C": {"r²SCAN+rVV10": 5.42, "rev-vdW-DF2": 5.1, "optB88-vdW": 5.13}, "log10_rate_constant_per_second": {"r²SCAN+rVV10": [-45.6, -33.2, -24.8, -18.8], "rev-vdW-DF2": [-41.7, -30.1, -22.2, -16.6], "optB88-vdW": [-42.1, -30.4, -22.5, -16.8], "spread": [3.9, 3.1, 2.6, 2.2]}}, "log10_share_of_sites_taken_if_it_did_not_react": {"r²SCAN+rVV10": [0.0, 0.0, 0.0, 0.0], "rev-vdW-DF2": [0.0, 0.0, 0.0, 0.0], "optB88-vdW": [0.0, 0.0, 0.0, 0.0], "spread": [0.0, 0.0, 0.0, 0.0]}}, "reactions": [{"equation": "MoO₂Cl₂ → MoOCl* + O* + Cl*, in which further bonds part too", "vibrations": "calculated and estimated", "over_its_transition_state_from_the_bound_molecule": {"log10_prefactor_per_second_at_250_C": 12.7, "arrhenius_activation_energy_eV_at_250_C": {"r²SCAN+rVV10": 0.18, "rev-vdW-DF2": 0.3, "optB88-vdW": 0.27}, "log10_rate_constant_per_second": {"r²SCAN+rVV10": [10.5, 10.9, 11.2, 11.4], "rev-vdW-DF2": [9.1, 9.8, 10.3, 10.6], "optB88-vdW": [9.4, 10.1, 10.5, 10.8], "spread": [1.4, 1.1, 0.9, 0.8]}}, "log10_reverse_rate_constant_per_second": {"r²SCAN+rVV10": [2.3, 4.1, 5.4, 6.3], "rev-vdW-DF2": [2.4, 4.2, 5.5, 6.4], "optB88-vdW": [2.3, 4.1, 5.4, 6.3], "spread": [0.1, 0.1, 0.1, 0.1]}, "log10_chance_that_a_colliding_molecule_reacts_before_it_leaves": {"r²SCAN+rVV10": [0.0, 0.0, 0.0, 0.0], "rev-vdW-DF2": [0.0, 0.0, 0.0, 0.0], "optB88-vdW": [0.0, 0.0, 0.0, 0.0], "spread": [0.0, 0.0, 0.0, 0.0]}, "log10_rate_per_site_per_second_if_it_were_the_only_reaction": {"r²SCAN+rVV10": [4.3, 4.2, 4.2, 4.1], "rev-vdW-DF2": [4.3, 4.2, 4.1, 3.9], "optB88-vdW": [4.3, 4.2, 4.1, 4.0], "spread": [0.0, 0.0, 0.1, 0.2]}}, {"equation": "MoO₂Cl₂ → MoO₂Cl* + Cl*", "note": "No barrier was found on the path to its product. By r²SCAN+rVV10 at 150 °C its product mostly falls back, so its rate rests on the assumed further step, and would be higher if that is quicker, as when its parts move apart on the metal or one of them desorbs.", "vibrations": "calculated", "log10_rate_per_site_per_second_if_it_were_the_only_reaction": {"r²SCAN+rVV10": [0.5, 0.5, 0.6, 0.6], "rev-vdW-DF2": [0.2, 0.3, 0.4, 0.5], "optB88-vdW": [0.5, 0.6, 0.6, 0.6], "spread": [0.3, 0.3, 0.2, 0.1]}}]}, "notes_on_the_results": {"doubts": ["This four-layer slab takes a slight (2×1) distortion, which is calculated and not a measured one."]}, "run_times": ["placing of the adsorbate's starts, by geometry alone: 2 s on 4 vCPUs (AMD EPYC).", "relaxations with a learned potential, and not DFT, 2 runs (101 atoms): 3 to 30 s each on one shared H100.", "anneals by molecular dynamics, and relaxations with a learned potential, and not DFT, 3 runs (101 atoms): 23 to 61 s each on one shared H100.", "search for poses with the learned potential PET-MAD-S 1.6.0 and D3 (101 atoms): 870 s on 16 vCPUs (AMD EPYC).", "r²SCAN+rVV10 relaxation, with the learned potential PET-MAD choosing the steps, 10 runs (96 to 101 atoms): 130 to 483 s each on 16 vCPUs (AMD EPYC).", "r²SCAN+rVV10 single point, with a search for lower electronic states, 11 runs (96 to 101 atoms): 810 to 1,549 s each on 16 vCPUs (AMD EPYC).", "r²SCAN+rVV10 relaxation of a molecule in the DFT code, with the learned potential PET-MAD choosing the steps (5 atoms): 22 s on 8 vCPUs (AMD EPYC).", "r²SCAN+rVV10 single point of a molecule in the DFT code, with a search for lower electronic states (5 atoms): 33 s on 8 vCPUs (AMD EPYC).", "search for the step's paths with the learned potential PET-MAD and D3(BJ), 2 runs (101 atoms): 1,090 to 3,942 s each on 16 vCPUs (AMD EPYC, Intel Xeon).", "r²SCAN+rVV10 search for saddles and their ends in the DFT code, with the learned potential PET-MAD choosing the steps, 2 runs (101 atoms): 952 to 6,091 s each on 16 vCPUs (AMD EPYC).", "rev-vdW-DF2 single point of a molecule in the DFT code, with a search for lower electronic states (5 atoms): 16 s on 8 vCPUs (AMD EPYC).", "optB88-vdW single point of a molecule in the DFT code, with a search for lower electronic states (5 atoms): 15 s on 8 vCPUs (AMD EPYC).", "RPBE single point of a molecule in the DFT code, with a search for lower electronic states (5 atoms): 9 s on 8 vCPUs (AMD EPYC).", "rev-vdW-DF2 single point, with a search for lower electronic states, 4 runs (96 to 101 atoms): 243 to 512 s each on 16 vCPUs (AMD EPYC).", "optB88-vdW single point, with a search for lower electronic states, 4 runs (96 to 101 atoms): 268 to 582 s each on 16 vCPUs (AMD EPYC).", "RPBE single point, with a search for lower electronic states, 4 runs (96 to 101 atoms): 242 to 575 s each on 16 vCPUs (AMD EPYC).", "r²SCAN+rVV10 search for saddles and their ends in the DFT code, with the learned potential PET-MAD choosing the steps (101 atoms): 20,880 s on 32 vCPUs (AMD EPYC).", "r²SCAN+rVV10 single point, with a search for lower electronic states, 4 runs (101 atoms): 329 to 739 s each on 32 vCPUs (AMD EPYC, Intel Xeon).", "rev-vdW-DF2 single points on 3 structures in the DFT code, with a search for lower electronic states (101 atoms): 1,048 s on 32 vCPUs (AMD EPYC).", "optB88-vdW single points on 3 structures in the DFT code, with a search for lower electronic states (101 atoms): 829 s on 32 vCPUs (AMD EPYC).", "RPBE single points on 3 structures in the DFT code, with a search for lower electronic states (101 atoms): 676 s on 32 vCPUs (AMD EPYC).", "r²SCAN+rVV10 force constants by finite differences in the DFT code, 5 runs (96 to 101 atoms): 707 to 2,590 s each on 16 vCPUs (AMD EPYC).", "r²SCAN+rVV10 force constants by finite differences in the DFT code (5 atoms): 143 s on 8 vCPUs (AMD EPYC).", "r²SCAN+rVV10 force constants by finite differences in the DFT code (101 atoms): 5,774 s on 32 vCPUs (Intel Xeon)."]}